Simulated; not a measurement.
{"formula": "Mg2VO4", "space_group": "I4_1/amd", "property": "electric field gradients and quadrupole couplings", "method": {"name": "r²SCAN+U (U = 1 eV on V)", "program": "dft", "known_error": "In our tests on 74 crystals, none a known magnet or with a U, 83 quadrupole couplings lay typically 10% from the measured ones, but small ones can be far off, and in four salts with nearly degenerate d orbitals Fe's Mössbauer splittings were mostly 1.6 to 3 times too large."}, "notes": ["The gradients are for atoms at rest. Vzz is the tensor's principal value of largest size. A coupling is the size of eQVzz/h, for the isotope's tabulated quadrupole moment Q (Stone, IAEA, INDC(NDS)-0833, 2021).", "The gradients are those of the magnetic state, whose order, uneven filling of the orbitals or slight distortion can give a site a gradient or an asymmetry that the structure's symmetry forbids. Where it makes a site's atoms differ, the largest is given. An NQR line leaves out the hyperfine field of that order, which would split it.", "The remaining notes are on the crystal's structure and ground state.", "A real form can lie above another if it is made at high pressure or temperature. DFT can also misrank two forms, as r²SCAN puts rutile above anatase, and hcp Co above bcc.", "r²SCAN+U can choose the wrong magnetic order, or give one to a crystal that really has none.", "A U can give moments to a compound with one d electron that really has none, as it does the metal SrVO₃, and VO₂, whose ions really pair."], "caution": "Some of these results are doubtful; see the notes after them.", "structure": {"origin_choice": 2, "cell": {"a": 5.84, "c": 8.467}, "sites": [["Mg", "8c", 0, 0, 0], ["V", "4b", 0, 0.25, 0.375], ["O", "16h", 0, 0.0018, 0.2454]], "relaxed_in": "r²SCAN+U (U = 1 eV on V)", "starting_structure": "a calculated one from the Materials Project"}, "values": {"sites": {"Mg": {"Vzz_1e21_V_per_m2": -0.47, "asymmetry": 0.95, "isotope": "25Mg", "quadrupole_coupling_size_MHz": 2.24, "highest_NQR_line_MHz": 0.598}, "V": {"Vzz_1e21_V_per_m2": 8.8, "asymmetry": 0.0, "Vzz_axis": "along c", "isotope": "51V", "quadrupole_coupling_size_MHz": 11.1, "highest_NQR_line_MHz": 2.37}, "O": {"Vzz_1e21_V_per_m2": 4.48, "asymmetry": 0.77, "isotope": "17O", "quadrupole_coupling_size_MHz": 2.77, "highest_NQR_line_MHz": 0.763}}}, "ground_state": {"method": "r²SCAN+U", "program": "dft", "energy_above_hull_meV_per_atom": 43, "magnetic_order": "ferromagnetic", "kind_of_order_is_decided_in_this_method": false}, "notes_on_the_results": {"notes": ["By Löwdin's projections, V's d orbitals hold 3.19 electrons, and dxy + dx²−y² − (dxz + dyz)/2 − dz² is +0.62, with z along the axis of Vzz. These counts move charge from anions to cations, so they compare only between sites with like neighbours, and to about 0.03 electron. A positive imbalance makes Vzz more positive, but uneven p orbitals, which aren't counted, often outweigh it.", "Where the asymmetry is near 1, Vzz's sign and axis say little.", "The remaining notes are on the crystal's structure and ground state.", "Another structure of this formula, one built by analogy in space group Imma, lies 29 meV per atom below the crystal.", "The magnetic order is undecided, since the lowest states are too close to rank with confidence.", "The gap depends on the order: in r²SCAN+U and on the same k-points, another state, with opposed spins and no net moment, has a gap that is 0.11 eV wider.", "The electrons with a U may settle in several states, and this is the lowest that a search found in this cell."]}, "run_times": {"this_property": ["r²SCAN+U single point with electric field gradients (14 atoms, 7×7×7 k-mesh, spin-polarised): 19 s on 4 vCPUs (AMD EPYC).", "r²SCAN+U single point (14 atoms, 7×7×7 k-mesh, spin-polarised): 23 s on 4 vCPUs (AMD EPYC).", "Together these used 2.8 vCPU-minutes."]}}